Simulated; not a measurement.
{"property": "core-level binding energies and their shifts (XPS)", "surface": "diamond(111), with one H on each top C atom", "species": "The face's own top atoms, with nothing added.", "structure_from": "r²SCAN+rVV10 in our DFT code relaxed it.", "series": ["Core levels of the H-ended close-packed faces of group IV, changing the crystal"], "slab": "The slab was cut from the bulk crystal, with 3 bilayers and an H-capped back. The lowest bilayer and its H are held. Here its cell has 96 C and 32 H in all, on 0.88 nm².", "definition": "A binding energy is the energy that takes one electron out of that atom's core shell, with the other electrons relaxed and the nuclei held, as in the main line of an X-ray photoelectron spectrum (XPS). It counts from the clean face's vacuum level, with the substrate's own lines held where they are on the clean face, as spectra are aligned in practice. A measured spectrum counts from the sample's Fermi level, and so lies several eV lower, so it's the distances between the lines here, the substrate's included, that compare with one. A shift is this line less the other, so that a positive one is a higher binding energy. Its initial-state part is the change in the depth of the shell's Kohn–Sham level without a hole, and its final-state part is the rest, which is negative where the hole is better screened. Satellites, multiplets and vibrations are left out.", "method": "Plane-wave PAW DFT in VASP 6.6.1, in r²SCAN, HSE06 and PBEsol, all on that one structure, with a cutoff of 450 eV, real-space projectors, Gaussian smearing of 0.05 eV, a shifted 2×2 mesh, and the Coulomb kernel cut off across the vacuum. The PAW files are C and H. Each energy is the difference of two self-consistent total energies, with and without the hole (ΔSCF). The hole is spherical and has no spin, and the rest of the core is frozen. The runs have no spin. The electron leaves the slab. Our own classical correction turns the thin slab, with a hole in every cell, into a thick solid with one hole. It treats the hole as a charge in a layered dielectric (after Komsa and Pasquarello, Phys. Rev. Lett. 110, 095505, 2013), whose permittivity is the slab's own answer to a field in r²SCAN. With a hole the bands' fillings are held, with few or no empty bands, so VASP's warnings of too few bands and of their order are expected. The energy is minimised until a step gains under 3 meV, or for at most 16 steps (twice, if those still gain over 30), in PBEsol from the ground state's orbitals, and then in each other functional from the last one's. That aims at the state which grows out of the ground state, though where the hole pulls an empty level down, electrons can drift into it. HSE06 took one point of that mesh, plus r²SCAN's change from there to the whole mesh. Charges are Bader's, from critic2, and count the hole's own. They're only a rough guide to a shift, since a hole makes its atom's basin swell, and the border between two atoms of one element moves easily. A bond here is a distance within about 0.4 Å of the sum of two covalent radii.", "scale": "The calculation gives only differences, so each functional is made to match one measured line of each element, which no shift depends on: C 1s at 290.84 eV in CH4 gas (as given by Wang and Chong, 2025).", "known_errors": "Our lab check was on bare and ended faces of Si, Ge, diamond and SiC, small organic molecules on Si and Ge, and bare III–V faces. r²SCAN missed 31 measured shifts between two lines of one element in one sample by 0.12 eV on average, or 25% of their mean size (HSE06 by 0.12 eV and PBEsol by 0.14 eV), and by 0.6 at most, and had the right sign in 24 of the 25 of 0.2 eV or more. It missed 6 distances between lines of unlike elements by 0.17 eV on average, or 0.06% (HSE06 by 0.16 eV and PBEsol by 0.24 eV), and by 0.3 at most. In a change of those from one species or surface to another it missed by 0.23 eV, or 25% of the changes' mean size. That met our own marks. On the molecules by which we chose the PAW files, r²SCAN's shifts differed on average from those of all-electron PySCF, whose whole core relaxes, by 0.05 eV for C (1%; 10 molecules; 0.03 eV in the final-state part alone). In tests on a few insulators and semiconductors, a line moved by 0.03 eV on average and 0.16 at most with the holes twice as far apart, at the same coverage (21 holes, in PBEsol); by 0.03 eV on average and 0.10 at most with a thicker slab (9 holes, in PBEsol); by 0.01 eV on average and 0.08 at most with a finer k-mesh (15 holes, in PBEsol); by 0.03 eV on average and 0.13 at most with a cutoff of 600 eV and exact projectors (9 holes, in r²SCAN). A line also depends on its structure: bonds 0.02 Å shorter moved one molecule's Hf 4f by 0.22 eV.", "substrate": {"about": "Its own lines are of a hole on one atom near the clean slab's middle, which is only 2 Å under its outermost atoms, moved by their initial-state shifts to the mean of that element's atoms there.", "binding_energy_eV": {"C 1s": {"r²SCAN": 288.2, "HSE06": 288.22, "PBEsol": 288.37}}, "electronic_permittivity_in_the_slab's_middle_in_r²SCAN": 6.3}, "lines": [{"line": "C 1s", "atom": "C1", "which_is": "C bonded to H and 3 C", "atoms_like_it_with_itself": 16, "bond_lengths_ang": {"H": [1.1], "C": [1.53, 1.53, 1.53]}, "height_over_the_clean_face's_outermost_heavy_atom_ang": 0.0, "binding_energy_eV": {"r²SCAN": 288.34, "HSE06": 288.35, "PBEsol": 288.47}, "shifts": [{"from": "the substrate's own line", "eV": {"r²SCAN": 0.15, "HSE06": 0.13, "PBEsol": 0.1}, "initial-state_part_in_r²SCAN_eV": -0.18, "final-state_part_in_r²SCAN_eV": 0.33}], "in_r²SCAN": {"bader_charge_without_and_with_the_hole_e": [-0.01, -1.06], "correction_for_the_hole's_images_already_included_eV": 2.53}}, {"line": "C 1s", "atom": "C2", "which_is": "C bonded to 4 C", "atoms_like_it_with_itself": 16, "bond_lengths_ang": {"C": [1.53, 1.53, 1.53, 1.55]}, "height_over_the_clean_face's_outermost_heavy_atom_ang": -0.5, "binding_energy_eV": {"r²SCAN": 288.39, "HSE06": 288.42, "PBEsol": 288.56}, "shifts": [{"from": "the substrate's own line", "eV": {"r²SCAN": 0.2, "HSE06": 0.19, "PBEsol": 0.19}, "initial-state_part_in_r²SCAN_eV": 0.02, "final-state_part_in_r²SCAN_eV": 0.18}], "in_r²SCAN": {"bader_charge_without_and_with_the_hole_e": [0.03, -1.01], "correction_for_the_hole's_images_already_included_eV": 2.48}}], "agreement_of_the_functionals": {"shifts_whose_sign_they_agree_on": 1, "shifts_whose_sign_they_disagree_on": 0, "other_shifts_within_0.1_eV_of_zero_in_one_or_more": 1, "their_mean_span": "0.03 eV, or 16% of the shifts' mean size"}, "structure": {"about": "In Å, with z along the outward normal. The atoms with lines are numbered, and the slab's nearest atoms follow.", "cell_ang": [[10.062, 0.0, 0.0], [-5.031, 8.714, 0.0], [0.0, 0.0, 17.0]], "atoms": ["C1 0.00 0.00 0.00", "C2 1.26 5.08 -0.49", "H 0.00 0.00 1.10", "C 0.00 -1.45 -0.49", "C -1.26 0.73 -0.49", "C 1.26 0.73 -0.49", "C 0.00 4.36 0.00", "C 2.52 4.36 0.00", "C 1.26 6.54 0.00", "C 1.26 5.08 -2.03", "H 0.00 4.36 1.10", "H 2.52 4.36 1.10", "H 1.26 6.54 1.10", "C 0.00 -1.45 -2.03", "C -1.26 0.73 -2.04", "C 1.26 0.73 -2.03", "C -1.26 5.08 -0.49", "C 0.00 7.26 -0.49", "C 1.26 -2.18 0.00", "C 0.00 5.81 -2.55", "C 1.26 3.63 -2.55", "C 2.52 5.81 -2.55", "C 0.00 2.91 -0.49", "C 2.52 2.91 -0.49", "C 3.77 5.08 -0.49", "C 2.52 7.26 -0.49"]}, "run_times": ["the ground state of a slab in VASP, in PBEsol and then r²SCAN, with its answer to a field (128 atoms): 302 s on 16 vCPUs (AMD EPYC).", "the ground state of a slab in VASP, in PBEsol and then r²SCAN and then HSE06 (128 atoms): 566 s on 16 vCPUs (AMD EPYC).", "a core hole of a slab in VASP, in PBEsol and then r²SCAN, 3 runs (128 atoms): 166 to 172 s each on 16 vCPUs (AMD EPYC).", "a core hole of a slab in VASP, in PBEsol and then r²SCAN and then HSE06, 3 runs (128 atoms): 299 to 392 s each on 16 vCPUs (AMD EPYC)."]}